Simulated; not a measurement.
{"formula": "TiV3C2As2", "space_group": "P3m1", "property": "orbital make-up of the electronic states", "method": {"name": "r²SCAN, with Löwdin's projections of the states", "program": "our DFT code", "known_error": "In our tests on 61 crystals, our DFT code and VASP agreed within 0.05 eV on a centre and 1 point on a share nine times in ten, but another choice of orbitals often changes a share by 10 to 60% of itself, and typically moves a centre by 0.1 eV, or by 0.3 for an early metal's d and 0.7 for a metal's p."}, "notes": ["Our DFT code projects the states on free atoms' orbitals, made orthogonal by Löwdin's method, and our own script averages over energy, so counts and shares are approximate.", "A shell's centre is the mean energy of the middle 80% of its filled states, over all its element's atoms, and its marks are the means around their 10% and 90% points. Its count includes its share of the bonds, so a formally empty shell has one too.", "Energies are from the Fermi level, and states are counted down to −17 eV. A shell may have gaps between its marks, so its centre is a mean and needn't be a level. Weight in a distant band can pull a mark far out, and the centre too.", "Densities of states are of both spins, and are converged to about 5%, except beside narrow peaks and in dips. Those at the Fermi level are averaged over about 0.1 eV, so beside a steep edge they take in its tail.", "The rest of the states lies in shells that aren't named, such as most elements' outer s, or in no orbital, as between the atoms. Most metals' empty p shells aren't projected on, so their neighbours' counts and shares take in part of that weight."], "structure": {"cell": {"a": 3.132, "c": 11.401}, "sites": [["Ti", "1a", 0, 0, 0], ["V", "1a", 0, 0, 0.3201], ["V", "1b", "1/3", "2/3", 0.5006], ["V", "1b", "1/3", "2/3", 0.8108], ["C", "1c", "2/3", "1/3", 0.4109], ["C", "1c", "2/3", "1/3", 0.9013], ["As", "1a", 0, 0, 0.6559], ["As", "1b", "1/3", "2/3", 0.1673]], "relaxed_in": "r²SCAN", "starting_structure": "a calculated one, made by putting other elements into a structure from the Materials Project or the Crystallography Open Database and relaxing it with the learned potential PET-OMat"}, "values": {"filled_shells": {"Ti 3d": {"electrons_per_atom": 2.9, "centre_eV": -3.0, "lower_mark_eV": null, "upper_mark_eV": -0.7}, "V 3d": {"electrons_per_atom": 3.9, "centre_eV": -2.89, "lower_mark_eV": -7.0, "upper_mark_eV": -0.6}, "C 2p": {"electrons_per_atom": 3.3, "centre_eV": -4.31, "lower_mark_eV": -6.0, "upper_mark_eV": -2.9}, "As 4s": {"electrons_per_atom": 1.6, "centre_eV": -11.87, "lower_mark_eV": -13.7, "upper_mark_eV": -8.3}, "As 4p": {"electrons_per_atom": 3.7, "centre_eV": -4.1, "lower_mark_eV": -7.0, "upper_mark_eV": -1.4}}, "states_at_the_fermi_level_per_eV_per_atom": 0.32, "mean_states_per_eV_per_atom_in_ranges_from_the_fermi_level": {"−1.5 to 0 eV": 0.48, "−0.3 to 0 eV": 0.32, "0 to 0.3 eV": 0.46, "0 to 1.5 eV": 0.87}, "shares_at_the_fermi_level_percent": {"V 3d": 73, "Ti 3d": 13, "As 4p": 7, "C 2p": 4, "As 4s": 1, "the rest": 2}, "states_at_the_fermi_level_per_eV_per_atom_of_its_element": {"Ti 3d": 0.32, "V 3d": 0.62, "C 2p": 0.052, "As 4s": 0.013, "As 4p": 0.087}}, "ground_state": {"method": "r²SCAN", "program": "our DFT code", "energy_above_hull_meV_per_atom": 0, "magnetic_order": "none"}, "notes_on_the_results": {"notes": ["Part of Ti 3d lies far down, among the s bands, which pull its lower mark down to −7.9 eV, so that isn't given as a value.", "Within 1.5 eV of the Fermi level the density of states, per eV and atom and averaged over about 0.1 eV, is highest (1.47) at +1.05 eV. Within 1.5 eV of the Fermi level it is lowest (0.28) at −0.45 eV."]}, "run_times": {"this_property": ["Our DFT code, r²SCAN single point with density of states (8 atoms, 507 k-points, 3,456-point k-mesh for the density of states): 18 s on 16 vCPUs (AMD EPYC)."]}}